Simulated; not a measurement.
{"film": "amorphous In–Ga oxide (In:Ga = 3:1)", "defect": "an added H₂ molecule", "series": "H₂ molecules in amorphous In–Ga oxide (In:Ga = 3:1), from site to site", "method": "Plane-wave PAW DFT in our DFT code, at the one k-point (¼, ¼, ¼) and at the film's own fixed lattice. r²SCAN found the structures, with the middle of a smooth cutoff at 330 eV in the searches and then at 540 eV. HSE06, DD-PBE0 and HISS are single points at those structures, at 510 eV. DD-PBE0 has 1/ε∞ = 0.255 of exact exchange, by the film's calculated ε∞, and HISS is a double range-separated hybrid. An even number of electrons was relaxed without spin, and then tested for a lower magnetic state in r²SCAN, but in the hybrids only at saddles with a narrow gap. \"HSE06, relaxed\" is no single point, but has each structure converged again in HSE06. At each charge DFT relaxed starting structures about the site, and for a full shell that stayed there a learned potential proposed more. The lowest form at the site was taken, which needn't be the lowest in the cell. Where hops were searched, it then settled, step by step, into any lower minimum that it reaches with its electrons kept, either over less than 0.2 eV or, if that minimum is no hop away, by a way no higher than its lowest hop. Values are for the settled form unless they say otherwise. Only intact H₂ was searched, and a split pair may lie lower. Its turning is treated as a harmonic vibration, which is crude in a wide void. A formation energy has the Fermi level at the conduction edge, counts O from ½O₂ and H from ½H₂ at rest, and has Kumagai and Oba's correction for a charge's images. A level (q/q′) is the Fermi level at which those charges tie. Levels are counted from the same method's conduction edge in the perfect cell, with its atoms at rest, so a negative one is in the gap and a positive one in the band. That edge is at Γ, from a 2×2×2 mesh. Electrons that spread over more than a quarter of the atoms are the band's, and give no value. Atoms' shares and charges, lengths and harmonic wavenumbers are r²SCAN's. A free energy adds the ideal gas and three modes for each atom that comes or goes, and no other change in the film's vibrations or edges. To see whether the glass itself had relaxed, each full shell's form was undone, with any missing O put back in the best of up to 25 holes. A form one hop away wasn't, and may include such a gain. It's the end of one of the lowest few hops, and others may end lower. In, Ga and Zn count as bonded to O within 2.65, 2.35 and 2.5 Å, and to H within 2.45, 2.2 and 2.25. A bond to O is broken or made if it passes that by 0.15 Å on both sides. Coordinates are in Å from the O, the vacant site, the H or the middle of two H.", "film's_making": "The film is modelled by 8 cubic, periodic and stoichiometric cells of 180 atoms, with no surface and no hydrogen of their own. A learned potential cooled each from a melt, at 10 K/ps from 1,900 to 700 K, at no pressure. r²SCAN relaxed the cells to zero pressure, though a cube keeps a shear stress of about 1 GPa, and aged them: it put a vacancy (neutral, and +2) or a proton at each O, or a hydride beside each metal atom, relaxed, undid that and relaxed again, and kept any form that was over 0.04 eV lower with no O–O or metal–metal bond. A wider search can still find lower ones. A sputtered or ALD film isn't made so, and its structure may differ.", "known_errors": "At 34 sites r²SCAN's search was repeated with twice the effort and another seed. Of their 60 forms, 49 kept their energy within 0.05 eV. Seven came out lower, by up to 0.4 eV (about 30% of r²SCAN's gap), and four higher, by up to 0.75. Forms in five compositions were relaxed again in cells eight times as large, in r²SCAN at the lower cutoff and with no new search. Some bare vacancies then gave their electrons to the band, and fell by 0.4 to 1.5 eV (30% of r²SCAN's gap or more), so the small cell can hold forms that a film wouldn't. They were all three neutral ones whose filled level lay within 0.3 eV of the conduction edge, three of 13 from there to 0.7, and seven of nine at +1 within 0.6, but none of 13 deeper forms. With electrons kept at the defect, 39 levels moved by 0.05 eV (root mean square; 4% of that gap), and 81 formation energies by 0.06, but 20 others, in which more than five atoms move over 0.5 Å, by 0.18 (15%). At the same structures, 16 r²SCAN levels differed in VASP by 0.04 eV, and 40 formation energies by 0.07 (root mean squares; 3 and 5% of the gap). From each method's conduction edge, 29 levels lay on average 0.57 eV higher in r²SCAN than in the RPA with G₀W₀'s edge, and 0.40 higher in HSE06 (19 and 14% of G₀W₀'s gap). DD-PBE0's and HISS's differed from the RPA's by 2 and 5% of it (root mean squares), though their gaps are 17% wider.", "lab_check": "We found no measured energy of H₂ in such a film, so that is unchecked. In crystalline ZnO, r²SCAN's harmonic H–H stretch was 1.4% under the one that measured lines imply.", "cell": {"atoms": "In54 Ga18 O108", "side_Å": 13.26, "film's_density_g/cm³": 6.51}, "site": "cell 7, site 178, an O that was chosen beside its cell's widest void", "cell's_gap_eV": {"r²SCAN": 1.27, "HSE06": 2.28, "DD-PBE0": 3.02, "HISS": 3.25, "HSE06, relaxed": 2.34}, "charges": [{"charge": "0", "starting_structures": "33, of which 2 went to another place or bonding", "hydrogen_is": "H₂", "hydrogen": [{"nearest_O_Å": 2.138, "other_H_Å": 0.747, "Bader_charge_e": -0.01}, {"nearest_O_Å": 2.396, "other_H_Å": 0.747, "Bader_charge_e": -0.01}], "from_the_chosen_site_Å": 2.33, "film's_change": {"furthest_move": "O by 0.13 Å"}, "atoms_within_3.5_Å_xyz": "H -0.11 -0.27 0.23; H 0.11 0.27 -0.23; O -1.03 -0.74 2.10; O -0.69 -0.88 -2.19; O 2.10 0.70 -1.51; In 0.76 0.13 2.63; O -0.61 2.02 -1.89; O 2.32 -0.65 1.53; In 1.49 -1.23 -2.11; O 1.20 2.11 1.53; In -2.50 0.56 1.43; In 2.74 1.04 0.37; O -3.01 -0.39 -0.60; O -1.49 2.40 1.29; O 0.98 -3.04 -0.69; In -2.28 0.87 -2.20; In -0.35 3.29 -0.34; In -2.15 -2.23 -1.53", "H's_wavenumbers_cm⁻¹": [4279, 646, 554, 535, 447, 291], "formation_energy_eV": {"r²SCAN": 0.3, "HSE06": 0.39, "DD-PBE0": 0.38, "HISS": 0.31, "HSE06, relaxed": 0.4}, "to_add_for_a_free_energy_eV": {"for its H, against 0.05 bar of H₂": {"100 °C": 0.63, "250 °C": 0.84, "400 °C": 1.06}}}], "note_on_the_runs": "A run of rough relaxations has up to four, with the time of all and the steps of the longest.", "run_times": ["rough r²SCAN relaxations of a search, in our DFT code, 10 runs (180 to 182 atoms): 37 to 359 s each on 8 vCPUs (AMD EPYC).", "relaxations with a learned potential, and not DFT (182 atoms): 11 s on one shared H100.", "r²SCAN relaxation and single point, in our DFT code (182 atoms): 255 s on 8 vCPUs (AMD EPYC).", "single points in HSE06, DD-PBE0, HISS, with the search for lower states, in our DFT code (182 atoms): 49 s on one H100.", "HSE06 relaxation and single point, in our DFT code (182 atoms): 26 s on one H100.", "r²SCAN force constants by finite differences, in our DFT code (182 atoms): 563 s on 8 vCPUs (Intel Xeon).", "the molecule H₂ in each method, in our DFT code (2 atoms): 44 s on one H200.", "rough r²SCAN relaxations of a search, in our DFT code (180 atoms): 9 s on one H200.", "r²SCAN relaxation and single point, in our DFT code (180 atoms): 24 s on one H200.", "single points in HSE06, DD-PBE0, HISS, with the search for lower states, in our DFT code (180 atoms): 54 s on one H200.", "HSE06 relaxation and single point, in our DFT code (180 atoms): 24 s on one H200.", "single points in r²SCAN, HSE06, DD-PBE0, HISS, with the search for lower states, in our DFT code (180 atoms): 154 s on one H200.", "single points in HSE06, with the search for lower states, in our DFT code (180 atoms): 47 s on one H200."]}